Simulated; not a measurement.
{"formula": "Ba3Cu2O6", "space_group": "I4/mmm", "property": "magnetocrystalline anisotropy and orbital moments", "method": {"name": "r²SCAN with spin–orbit coupling, by second variation with a local stand-in for r²SCAN's exchange–correlation kernel in the spins' response", "program": "dft", "known_error": "On 20 ferromagnetic metals in our tests, given their measured structures and orders, it had the measured easy direction for 15 and the anisotropy constant within a factor of two for 10, but another order can reverse its sign."}, "notes": ["These values belong to the calculated collinear order, which may well not be the real one, and another order would have others.", "The finest k-mesh has 1,512 points, with 184 empty bands and a smearing of 0.1 eV.", "An element's sites are numbered as they come in the structure.", "The remaining notes are on the crystal's structure and ground state.", "Without a U, r²SCAN can turn an insulating oxide or halide with moments into a metal.", "r²SCAN can give a metal moments that are too large, or that the real one lacks, and can choose the wrong order."], "structure": {"cell": {"a": 3.965, "c": 21.321}, "sites": [["Ba", "2a", 0, 0, 0], ["Ba", "4e", 0, 0, 0.1801], ["Cu", "4e", 0, 0, 0.3982], ["O", "4e", 0, 0, 0.3072], ["O", "8g", 0, 0.5, 0.0887]], "relaxed_in": "r²SCAN", "starting_structure": "a calculated one from the Alexandria database"}, "values": {"anisotropy_constant_MJ_per_m3": null}, "ground_state": {"method": "r²SCAN", "program": "dft", "energy_above_hull_meV_per_atom": 89, "magnetic_order": "antiferromagnetic"}, "notes_on_the_results": {"notes": ["None of the figures below is given as a value, since it is an oxide or a halide that comes out as a metal, which is often false and then spoils the anisotropy.", "Spin–orbit coupling is added to the collinear state by second variation. In r²SCAN the spin moments within atomic spheres are Cu ±0.66, O1 ±0.33 μB. The magnetic atoms are taken to be those of Cu.", "The easiest direction comes out as [110]. Spins along [1 −1 0] cost 0.113 meV per magnetic atom more, and along c, the hardest, 0.154. The barrier between the first two is K = 0.216 MJ/m³, to within about 0.013 from the k-points and their smearing. The order has less symmetry than the crystal, and this is for the domain whose spins are reversed by the shortest step along [1 −1 1] and kept by that along [111].", "Orbital moments within atomic spheres, in second variation, with the spins along [110] and then along [1 −1 0], and positive where parallel to the atom's spin: Cu 0.052 and 0.051; O1 −0.008 and −0.007 μB.", "In the calculated order, spins are opposed in all of the Cu–Cu pairs at 3.96 Å and in all at 4.34 Å. The real crystal's pattern can be another."]}, "run_times": {"this_property": ["r²SCAN single point with force-theorem magnetic anisotropy, 2 runs (22 atoms, 189 k-points, spin-polarised): 1.9 min and 6.3 min (1,512-point k-mesh for the non-self-consistent bands) on 16 vCPUs (AMD EPYC).", "pymatgen, Ewald sums of magnetic dipoles: 1 s on 4 vCPUs (Intel Xeon).", "Together these used 2.2 vCPU-hours."]}}